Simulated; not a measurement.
{"defect": "interstitial Ga", "place": "4.6 Å into the amorphous Al₂O₃ from interface 2, amorphous InGaZn₄O₇ over amorphous Al₂O₃", "stack": "amorphous Al₂O₃ on amorphous InGaZn₄O₇", "series": ["interstitial Ga in a stack of amorphous Al₂O₃ on amorphous InGaZn₄O₇, by its depth at interface 1, amorphous InGaZn₄O₇ under amorphous Al₂O₃"], "model": "The clean cell has 273 atoms and is 11.0 × 11.0 Å in the plane. It repeats 14 Å of amorphous InGaZn₄O₇ and 11 Å of amorphous Al₂O₃, with no vacuum. The periodic stack has 14 Å of amorphous InGaZn₄O₇ and 11 Å of amorphous Al₂O₃, with two abrupt interfaces and no hydrogen. Both glasses were melted and quenched together, with walls to keep their cations from mixing, on the learned potential NEP89, and then annealed on the learned potential PET-MAD, while a restraint kept the layers from polarising along the normal. This one was chosen from 10 that r²SCAN relaxed, by their energies, gaps, built-in fields and odd coordinations. r²SCAN aged it by keeping whichever of 490 local disturbances lowered it, and relaxed its atoms and its period at a fixed area. The disorder of so small a cell leaves a built-in field of about 0.6 V/nm in the amorphous Al₂O₃, in r²SCAN. It is one model of many possible local structures.", "method": "Plane-wave PAW DFT in our DFT code, with waves that fade out about a cutoff of 510 eV and end at 561, the one k-point (¼, ¼, ¼) and 0.01 eV of Gaussian smearing. The meta-GGA r²SCAN and the screened hybrid HSE06 each relaxed all the atoms, at a fixed lattice. The learned potential PET-MAD, which knows no charge, relaxed 169 starts near this site and proposed 32 forms. Rough neutral single points, and then the relaxed states' orbitals, suggested which charges could be stable with the Fermi level between about 0.1 and 4.5 eV on HSE06's scale below. No charge past ±4 was tried, nor past ±2 in a cell that differs from the clean one only by an O atom or an added H. r²SCAN relaxed the likeliest forms, and some that were built by rule, with the charge +3, +2, +1 or 0. In each charge that it held, it also relaxed any new form among the lowest two that another learned potential found from those forms and 32 or more distortions. That search had two rounds, whose starts and forms are counted together, repeats included. The second had more and other distortions, and handed up to twice as many forms to r²SCAN. HSE06 relaxed the lowest of them and further starts, with the charge +3, +2 or +1. Each charge's lowest state was then solved again, in every functional, with a free spin and a search for lower electronic states. A charge counts only if it stays at the defect. Its periodic images are removed by this study's own solution of Komsa and Pasquarello's model, with a Gaussian charge and a fitted dipole between layers of calculated permittivity, lined up at the far atoms. As a check, HSE06 relaxed each state again in a cell of twice the area, without that search. A layer's band edges are calculated apart, in the same functional on a k-mesh, and lined up by the potential at its inner atoms. They are the bulk material's, and lack a thin layer's confinement, though a monolayer's are those of the lone sheet. A crystal's have r²SCAN's shift from spin–orbit coupling, which nothing else has, and a glass's lie in the tails of its bands. No energy has vibrations or temperature.", "known_errors": "Against 10 measured levels of dangling bonds at Si and SiC under SiO₂, HSE06 was 0.58 eV off on average (28% of the gap). That failed our check, as it did no better between like cases than predicting no change. On Si its +1/0 levels were on average 0.31 eV too low (28%), and its 0/−1 levels 0.13 eV too high (12%). On SiC those of a C adatom over a second-layer C, which may not be the measured centre, were 2.01 eV too high (62%). Against 46 measured levels of main-group defects in bulk crystals, placed in the middle of such stacks' channels, HSE06 gave a value for 43, and was 0.13 eV off on average (7% of the gap). That missed our marks, but beat predicting no change between like cases. Against 24 measured levels of transition metals placed likewise, HSE06 was 0.18 eV off on average (13% of the gap). That passed our check. Against 9 measured levels in insulators, which are less surely assigned, HSE06 gave a value for 7, and was 0.54 eV off on average (8% of the insulator's calculated gap), mostly too low. That missed our marks, but beat predicting no change between like cases. Against 36 measured valence offsets at insulators, HSE06 was 0.73 eV off on average (36% of their size), mostly too low. That missed our marks, but beat predicting no change between like cases. HSE06's isotropic hyperfine couplings were a median of 22% from 9 measured ones. That missed our marks, but beat predicting no change between like cases. A 4×4 k-mesh moved r²SCAN's formation energies of seven defects by up to 0.03 eV (about 1%) in a stack on Si that is 12 Å wide, and a Si vacancy's by 0.18 eV (about 5%) in one of 11 Å. The search for forms had one round unless the method says two, and it can miss a lower one, above all in a glass. After one round, a harder search put some charge over 0.1 eV lower in r²SCAN in 18 of 70 random defects, by 0.55 eV on average (19% of those formation energies) and up to 1.3. After two, a third round did so in 8 of 50 others, by 0.47 eV on average (23% of those formation energies) and up to 1.0. A state with fewer than two unpaired electrons had our DFT code's light search for lower electronic states, and its standard one lowered none of 180 such states. In 139 defects, VASP's r²SCAN levels on the same structures differed by 0.02 eV on average (0.8% of the first layer's HSE06 gap).", "notes": ["In HSE06 these atoms have left their sites in the clean stack, by up to 2.4 Å: in charge +3, Al160. The energies and levels of such a charge include that rearrangement.", "In HSE06's charge +3 the added atom has pushed one of the stack's own over 2 Å away. The place given is the added atom's, and the trap may lie several Å from it.", "In HSE06's charge +3 the atoms that have moved or rebonded reach nearly or right across the cell, so that form may need its own periodic images. ", "The defect may have further levels in its own layer's wider gap, since a charge whose orbital lies in the bands of amorphous InGaZn₄O₇ can't be kept on it here.", "In charge +3 it lies 4.7 Å into the amorphous Al₂O₃ from interface 1, amorphous InGaZn₄O₇ under amorphous Al₂O₃.", "In HSE06 the valence band of amorphous Al₂O₃ reaches into the gap of amorphous InGaZn₄O₇, to 0.16 eV, so a level or a Fermi level under that lies in that band.", "At a level outside the gap of amorphous InGaZn₄O₇, one of the two charges would in time give its carrier to those bands. It stays at the defect here, since this thin cell's gap is wider or its own atoms hold it."], "conventions": "Edges, levels and orbitals count from each functional's own valence edge of amorphous InGaZn₄O₇, where that layer comes nearest to the defect. A formation energy has the Fermi level there, and exchanges atoms with α-Ga. A solid element has its r²SCAN structure, a dense k-mesh, and no spin unless it's Cr, Mn, Fe, Co or Ni. A hybrid's energy for a metal is a doubtful zero, as the program often warned there of an unstable state, and its search lowered Co and Ni by 0.1 to 0.3 eV an atom. Atoms keep their numbers in the clean stack. The near atoms' places count from the defect's centre, with z across the layers. Each is at its periodic image nearest that, so a bond may cross the cell's edge. An IAO charge is an atom's charge in our DFT code's intrinsic atomic orbitals. A distortion includes any shift of whole layers against each other, which so small a cell can exaggerate.", "band_edges_eV": {"HSE06": {"amorphous InGaZn₄O₇": {"valence": 0.0, "conduction": 2.47}, "amorphous Al₂O₃": {"valence": 0.16, "conduction": 5.6}}, "HISS": {"amorphous InGaZn₄O₇": {"valence": 0.0, "conduction": 3.4}, "amorphous Al₂O₃": {"valence": 0.07, "conduction": 6.58}}, "TASK": {"amorphous InGaZn₄O₇": {"valence": 0.0, "conduction": 2.25}, "amorphous Al₂O₃": {"valence": -0.02, "conduction": 6.1}}, "r²SCAN": {"amorphous InGaZn₄O₇": {"valence": 0.0, "conduction": 1.32}, "amorphous Al₂O₃": {"valence": 0.1, "conduction": 4.48}}}, "lowest held charges as the Fermi level rises through the gap of amorphous InGaZn₄O₇": {"HSE06": ["+3"], "HISS": ["+3"], "TASK": ["+3"], "r²SCAN": ["+3"]}, "charge_transition_levels": [{"charges": "+3/+2", "eV": {"HSE06": 5.29, "HISS": 6.02, "TASK": 4.24, "r²SCAN": 4.19}, "against amorphous InGaZn₄O₇": {"over the conduction edge": ["HSE06", "HISS", "TASK", "r²SCAN"]}, "in_HSE06": {"both_charges_can_be_the_lowest": false, "mass_weighted_distortion_angstrom_root_u": 41.9, "note": "The two charges differ in their bonds, so the distortion and any relaxation energy include that rebonding, which may have a barrier.", "from the edges of amorphous InGaZn₄O₇, eV": {"over_valence": 5.29, "under_conduction": -2.81}, "from the edges of amorphous Al₂O₃, eV": {"over_valence": 5.13, "under_conduction": 0.31}, "at the fixed atoms of charge +2": {"vertical_level_eV": 0.76, "relaxation_energy_eV": 4.53}}}, {"charges": "+3/+1", "eV": {"HSE06": 3.85, "HISS": 4.51, "TASK": 3.18, "r²SCAN": 2.89}, "against amorphous InGaZn₄O₇": {"over the conduction edge": ["HSE06", "HISS", "TASK", "r²SCAN"]}, "in_HSE06": {"both_charges_can_be_the_lowest": true, "mass_weighted_distortion_angstrom_root_u": 42.5, "note": "The two charges differ in their bonds, so the distortion and any relaxation energy include that rebonding, which may have a barrier.", "from the edges of amorphous InGaZn₄O₇, eV": {"over_valence": 3.85, "under_conduction": -1.38}, "from the edges of amorphous Al₂O₃, eV": {"over_valence": 3.69, "under_conduction": 1.74}}}, {"charges": "+2/+1", "eV": {"HSE06": 2.41, "HISS": 3.0, "TASK": 2.13, "r²SCAN": 1.59}, "against amorphous InGaZn₄O₇": {"in the gap": ["HSE06", "HISS", "TASK"], "over the conduction edge": ["r²SCAN"]}, "in_HSE06": {"both_charges_can_be_the_lowest": false, "mass_weighted_distortion_angstrom_root_u": 5.1, "note": "The two charges differ in their bonds, so the distortion and any relaxation energy include that rebonding, which may have a barrier.", "from the edges of amorphous InGaZn₄O₇, eV": {"over_valence": 2.41, "under_conduction": 0.06}, "from the edges of amorphous Al₂O₃, eV": {"over_valence": 2.26, "under_conduction": 3.18}, "at the fixed atoms of charge +1": {"vertical_level_eV": 0.72, "relaxation_energy_eV": 1.7}, "eV in a cell of twice the area": 2.46}}], "U = E(q+1) + E(q−1) − 2E(q), in eV, by q": {"+2": {"HSE06": -2.87, "HISS": -3.02, "TASK": -2.11, "r²SCAN": -2.6}}, "charge_states": [{"charge": "+3", "formation_energy_eV": {"HSE06": -8.73, "HISS": -10.46, "r²SCAN": -6.02}, "in_HSE06": {"net_spin_moment_mu_B": 0, "atoms": [{"atom": "Ga274", "bonds_angstrom": {"O220": 1.815, "O73": 1.822, "O199": 1.822, "O250": 1.825}, "bond_angles_degrees": [96.4, 106.4, 109.6, 111.1, 115.9, 117.0], "iao_charge": 1.16}, {"atom": "Zn24", "bonds_angstrom": {"O247": 2.001, "O203": 2.051, "O237": 2.053, "O273": 2.09, "O255": 2.128}, "iao_charge": 1.55, "iao_charge_in_the_clean_stack": 1.56}, {"atom": "O104", "bonds_angstrom": {"Al186": 1.72, "Zn38": 1.867, "Ga9": 2.017}, "bond_angles_degrees": [113.5, 119.4, 127.1], "iao_charge": -1.02, "iao_charge_in_the_clean_stack": -1.06}, {"atom": "Zn34", "bonds_angstrom": {"O255": 1.976, "O215": 2.061, "O143": 2.097, "O222": 2.121}, "bond_angles_degrees": [73.7, 85.6, 94.6, 119.9, 125.9, 161.3], "iao_charge": 1.53, "iao_charge_in_the_clean_stack": 1.54}, {"atom": "O203", "bonds_angstrom": {"Al185": 1.757, "Al162": 1.782, "Zn24": 2.051}, "bond_angles_degrees": [107.2, 124.2, 125.0], "iao_charge": -1.03, "iao_charge_in_the_clean_stack": -1.16}, {"atom": "O73", "bonds_angstrom": {"Al183": 1.783, "Ga274": 1.822, "Al181": 1.917}, "bond_angles_degrees": [93.5, 100.9, 143.6], "iao_charge": -0.86, "iao_charge_in_the_clean_stack": -0.89}, {"atom": "Al162", "bonds_angstrom": {"O220": 1.75, "O222": 1.757, "O213": 1.768, "O203": 1.782}, "bond_angles_degrees": [94.6, 97.8, 102.7, 113.2, 116.2, 132.0], "iao_charge": 1.29, "iao_charge_in_the_clean_stack": 1.34}, {"atom": "O101", "bonds_angstrom": {"Al192": 1.748, "Al144": 1.844, "Al149": 1.938}, "bond_angles_degrees": [85.5, 136.4, 137.2], "iao_charge": -0.91, "iao_charge_in_the_clean_stack": -0.89}], "new_bonds_angstrom": {"Zn34–O143": 2.1, "O73–Ga274": 1.82, "O127–Al178": 2.19, "O133–Al182": 1.84, "O137–Al160": 1.83, "Al160–O227": 1.79, "Al160–O256": 1.9, "Al162–O203": 1.78, "Al167–O227": 2.07, "Al172–O268": 1.96, "Al179–O216": 1.91, "Al181–O246": 2.19, "Al183–O244": 1.77, "O199–Ga274": 1.82, "O220–Ga274": 1.81, "O250–Ga274": 1.82}, "broken_bonds_angstrom": {"Zn24–O104": 2.69, "Zn34–O203": 2.57, "O73–Al162": 3.13, "O101–Al146": 2.59, "O133–Al147": 2.38, "Al149–O216": 2.85, "Al160–O220": 2.92, "Al160–O250": 4.42, "Al165–O201": 2.77, "Al182–O227": 3.48, "Al183–O199": 3.14}, "largest_move_of_a_host_atom_angstrom": {"within 5 Å": 2.43, "beyond": 0.99}, "included_correction_for_periodic_images_eV": 0.7, "near_atoms_angstrom": {"O244": [-0.1, -0.57, -1.59], "Al183": [-1.54, 0.29, -1.03], "O266": [2.18, 0.21, 0.09], "Al167": [1.64, 0.09, -1.67], "O263": [-2.34, -0.67, 0.21], "O204": [0.98, -1.66, 1.54], "O129": [-0.74, 0.55, 2.43], "O206": [0.9, 1.83, -1.76], "O225": [-1.7, 2.01, -0.76], "O100": [0.22, 2.65, 1.06], "Al156": [-0.36, -1.16, 2.6], "Al172": [2.56, -1.43, 0.71], "Al169": [0.69, 1.7, 2.44], "Al151": [-0.09, 2.97, -0.79], "O196": [-0.55, -3.06, -0.37], "Al158": [0.4, -2.61, -1.78], "O73": [-2.29, -0.07, -2.61], "Al181": [-0.61, -0.29, -3.49], "O250": [-2.97, -2.52, -1.63], "Ga274": [-3.8, -0.96, -2.08], "O199": [-4.65, -0.06, -0.74], "Al186": [2.2, 0.77, -4.79], "O213": [-2.99, -2.65, -4.57], "O220": [-4.98, -1.36, -3.39], "O273": [3.98, 0.55, -4.82], "O222": [-3.77, 0.43, -5.07], "Al162": [-4.07, -1.29, -4.88], "Al192": [2.97, 3.76, -4.76], "O104": [1.83, 0.78, -6.47], "O215": [-2.09, 1.39, -6.67], "Al149": [-4.8, 3.91, -3.64], "O247": [2.89, -1.54, -6.4], "O101": [4.63, 3.24, -4.55], "Al144": [-5.4, 1.7, -4.79], "Zn38": [1.33, 2.46, -7.12], "Ga9": [1.84, -0.8, -7.72], "Zn24": [4.32, -0.18, -6.74], "Zn34": [-4.0, 0.76, -7.15], "O203": [-5.09, -1.42, -6.34], "O255": [5.32, 1.69, -6.67], "Al185": [-4.17, -2.31, -7.54], "O237": [3.48, -0.1, -8.62], "O143": [-4.54, 0.49, -9.16]}}, "higher_forms_without_the_electronic_search": {"r²SCAN": [{"eV_higher": 0.23, "net_spin_moment_mu_B": 0, "new_bonds_angstrom": {"Zn34–O143": 2.19, "O73–Ga274": 1.83, "O127–Al178": 2.09, "O133–Al182": 1.82, "O137–Al160": 1.85, "Al160–O227": 1.84, "Al160–O256": 1.96, "Al162–O203": 1.79, "Al179–O216": 1.9, "Al181–O246": 2.11, "Al183–O244": 1.78, "O199–Ga274": 1.82, "O220–Ga274": 1.82, "O250–Ga274": 1.82}, "broken_bonds_angstrom": {"Zn34–O203": 2.51, "O73–Al162": 3.16, "O101–Al149": 2.58, "Al144–O222": 2.78, "Al149–O216": 2.92, "Al160–O220": 2.88, "Al160–O250": 4.31, "Al165–O201": 2.69, "Al182–O227": 3.32, "Al183–O199": 3.2}}, {"eV_higher": 0.52, "net_spin_moment_mu_B": 0, "new_bonds_angstrom": {"Zn34–O143": 2.29, "O133–Al182": 1.82, "O137–Al160": 1.78, "Al160–O227": 1.79, "Al160–O256": 1.83, "Al179–O216": 1.89, "Al183–O244": 1.83, "O199–Ga274": 1.85, "O220–Ga274": 1.84, "O250–Ga274": 1.82, "O268–Ga274": 1.88}, "broken_bonds_angstrom": {"O101–Al146": 2.69, "O133–Al147": 2.34, "Al149–O216": 2.88, "Al160–O220": 2.83, "Al160–O250": 4.45, "Al160–O268": 2.31, "Al165–O201": 2.5, "Al167–O256": 2.7, "Al182–O227": 3.29, "Al183–O199": 2.82}}, {"eV_higher": 0.56, "net_spin_moment_mu_B": 0, "new_bonds_angstrom": {"O133–Al182": 1.83, "O137–Al160": 1.78, "Al160–O227": 1.79, "Al160–O256": 1.87, "Al179–O216": 1.89, "Al183–O244": 1.84, "O199–Ga274": 1.84, "O220–Ga274": 1.83, "O250–Ga274": 1.81, "O268–Ga274": 1.87}, "broken_bonds_angstrom": {"O101–Al146": 2.72, "O133–Al147": 2.32, "Al149–O216": 2.89, "Al160–O220": 2.82, "Al160–O250": 4.47, "Al165–O201": 2.35, "Al176–O256": 2.35, "Al182–O227": 3.2, "Al183–O199": 3.03}}, {"eV_higher": 1.03, "net_spin_moment_mu_B": 0, "new_bonds_angstrom": {"Zn34–O143": 2.17, "O133–Al182": 1.83, "O137–Al160": 1.79, "Al160–O227": 1.79, "Al160–O256": 1.88, "Al162–O203": 1.88, "Al179–O216": 1.88, "Al183–O244": 1.85, "O199–Ga274": 1.83, "O220–Ga274": 1.83, "O250–Ga274": 1.79, "O268–Ga274": 1.95}, "broken_bonds_angstrom": {"Zn34–O203": 2.48, "O73–Al162": 2.77, "O101–Al146": 2.59, "O133–Al147": 2.3, "Al149–O216": 2.89, "Al160–O220": 2.77, "Al160–O250": 4.46, "Al176–O256": 2.52, "Al182–O227": 3.11, "Al183–O199": 3.09}}, {"eV_higher": 2.63, "net_spin_moment_mu_B": 0, "new_bonds_angstrom": {"O127–Al172": 2.04, "Al150–O254": 1.98, "Al193–O236": 1.87, "O204–Ga274": 1.89, "O244–Ga274": 1.84, "O263–Ga274": 1.87, "O266–Ga274": 2.1}, "broken_bonds_angstrom": {"Al150–O204": 2.55, "Al193–O263": 2.95}}]}}, {"charge": "+2", "formation_energy_eV": {"HSE06": -3.44, "HISS": -4.44, "r²SCAN": -1.83}, "in_HSE06": {"net_spin_moment_mu_B": 1, "atoms": [{"atom": "Ga274", "bonds_angstrom": {"O244": 1.91, "O263": 1.944, "O204": 2.149}, "bond_angles_degrees": [99.2, 102.9, 104.8], "iao_charge": 0.83}, {"atom": "Zn60", "bonds_angstrom": {"O93": 1.944, "O110": 1.952, "O79": 1.981, "O253": 2.155}, "bond_angles_degrees": [82.8, 84.5, 109.8, 113.6, 124.2, 125.1], "iao_charge": 1.47, "iao_charge_in_the_clean_stack": 1.47}, {"atom": "O80", "bonds_angstrom": {"Ga7": 1.853, "Zn37": 1.928, "Zn66": 1.945}, "bond_angles_degrees": [112.2, 115.2, 132.6], "iao_charge": -1.15, "iao_charge_in_the_clean_stack": -1.16}, {"atom": "Al193", "bonds_angstrom": {"O214": 1.757, "O221": 1.787, "O199": 1.804, "O236": 1.869}, "bond_angles_degrees": [91.3, 92.2, 111.3, 117.3, 119.2, 119.6], "iao_charge": 1.34, "iao_charge_in_the_clean_stack": 1.33}, {"atom": "O263", "bonds_angstrom": {"Al183": 1.773, "Al190": 1.776, "Ga274": 1.944}, "bond_angles_degrees": [104.0, 113.7, 118.1], "iao_charge": -0.83, "iao_charge_in_the_clean_stack": -0.91}], "new_bonds_angstrom": {"O127–Al172": 2.24, "Al193–O236": 1.87, "O204–Ga274": 2.15, "O244–Ga274": 1.91, "O263–Ga274": 1.94}, "broken_bonds_angstrom": {"Zn60–O80": 2.75, "Al193–O263": 2.77}, "largest_move_of_a_host_atom_angstrom": {"within 5 Å": 0.49, "beyond": 0.29}, "hirshfeld_spins": {"Ga274": 0.47}, "hyperfine_couplings_MHz": [{"atom": "Ga274", "isotope": "Ga-69", "isotropic": 6061.3, "principal_values": [5988.2, 5994.2, 6201.5]}, {"atom": "O263", "isotope": "O-17", "isotropic": -71.6, "principal_values": [-93.4, -60.9, -60.6]}, {"atom": "O129", "isotope": "O-17", "isotropic": -59.5, "principal_values": [-76.3, -51.3, -50.9]}, {"atom": "O266", "isotope": "O-17", "isotropic": -48.9, "principal_values": [-68.9, -39.0, -38.9]}], "localised_orbitals": [{"eV": 1.46, "spin": "up", "filling": 1.0, "share_on_the_near_atoms": 0.9, "largest_shares": {"Ga274": 0.45, "O266": 0.08, "O129": 0.07}}, {"eV": 3.54, "spin": "down", "filling": 0.0, "share_on_the_near_atoms": 0.77, "largest_shares": {"Ga274": 0.38, "O263": 0.06}}], "included_correction_for_periodic_images_eV": 0.38, "near_atoms_angstrom": {"Ga274": [-0.08, -0.22, 0.06], "O244": [0.46, -0.88, -1.65], "O263": [-1.96, -0.73, 0.0], "O204": [0.83, -1.62, 1.41], "O266": [2.3, 0.09, -0.02], "O206": [0.87, 1.73, -1.83], "O129": [-0.75, 0.51, 2.51], "Al167": [1.97, 0.28, -1.88], "O225": [-1.88, 1.86, -0.92], "Al151": [-0.1, 2.82, -0.79], "Al183": [-2.64, 0.29, -1.28], "O100": [0.05, 2.75, 1.12], "Al156": [-0.4, -1.24, 2.71], "Al169": [0.64, 1.78, 2.44], "Al172": [2.56, -1.57, 0.75], "O196": [-0.56, -3.05, -0.42], "Al158": [0.67, -2.73, -1.72], "Al190": [-2.22, -2.49, -0.09], "O221": [-3.59, 1.31, 1.87], "O199": [-4.36, 0.21, -0.78], "Al193": [-4.44, -0.01, 1.01], "O214": [-4.31, -1.63, 1.69], "O236": [4.93, 0.9, 1.13], "Zn66": [2.45, -2.93, 7.46], "O80": [4.39, -3.07, 7.46], "Ga7": [-5.26, -1.82, 7.63], "O110": [1.95, -2.67, 9.4], "Zn37": [5.08, -4.86, 7.22], "Zn60": [3.58, -3.52, 10.05], "O79": [3.62, -5.42, 9.49], "O93": [5.1, -2.58, 10.84], "O253": [3.4, -4.33, 12.04]}}, "change of HSE06's formation energy in a cell of twice the area, eV": -0.09}, {"charge": "+1", "formation_energy_eV": {"HSE06": -1.02, "HISS": -1.44, "r²SCAN": -0.23}, "in_HSE06": {"net_spin_moment_mu_B": 0, "atoms": [{"atom": "Ga274", "bonds_angstrom": {"O244": 2.074}, "iao_charge": 0.53}], "new_bonds_angstrom": {"O244–Ga274": 2.07}, "largest_move_of_a_host_atom_angstrom": {"within 5 Å": 0.2, "beyond": 0.2}, "localised_orbitals": [{"eV": 1.4, "spin": "both", "filling": 1.0, "share_on_the_near_atoms": 0.92, "largest_shares": {"Ga274": 0.45, "O244": 0.08}}], "included_correction_for_periodic_images_eV": 0.1, "near_atoms_angstrom": {"Ga274": [0.0, 0.0, 0.0], "O244": [0.53, -0.9, -1.79], "O266": [2.33, 0.08, -0.04], "O204": [0.95, -1.69, 1.58], "O263": [-2.5, -0.74, 0.15], "O206": [0.88, 1.73, -1.84], "O129": [-0.77, 0.54, 2.61], "Al167": [2.01, 0.28, -1.93], "O225": [-1.93, 1.88, -0.94], "Al151": [-0.11, 2.82, -0.78], "Al156": [-0.37, -1.18, 2.7], "O100": [0.01, 2.77, 1.12], "O196": [-0.57, -2.91, -0.39], "Al183": [-2.7, 0.31, -1.27], "Al172": [2.55, -1.55, 0.77], "Al169": [0.61, 1.8, 2.44], "Al158": [0.67, -2.72, -1.71]}}, "change of HSE06's formation energy in a cell of twice the area, eV": -0.05, "higher_forms_without_the_electronic_search": {"r²SCAN": [{"eV_higher": 0.46, "net_spin_moment_mu_B": 0, "new_bonds_angstrom": {"Ga4–O73": 1.95, "Zn34–O143": 2.06, "O73–Ga274": 1.93, "O87–Al192": 1.98, "O101–Al186": 1.85, "Al162–O203": 1.8, "Al179–O230": 2.24, "Al183–Ga274": 2.4, "O222–Ga274": 2.02, "O252–Ga274": 1.9}, "broken_bonds_angstrom": {"Zn34–O222": 2.77, "Zn38–O269": 2.63, "O70–Al194": 2.36, "O73–Al181": 3.15, "O73–Al183": 4.2, "O101–Al149": 2.91, "Al168–O252": 2.82}}]}}], "charges_tried_and_not_held": {"r²SCAN": {"0": "an electron lay in the stack's own empty states, wholly or in part"}}, "agreement_of_the_functionals": {"formation_energies_of_one_sign": "3 of 3"}, "run_times": ["r²SCAN relaxation in our DFT code, 11 runs (273 to 274 atoms): 41 to 1,591 s each on 16 vCPUs (AMD EPYC, Intel Xeon, Intel Xeon 6975P-C).", "search of the defect's forms with the learned potential PET-MAD, 2 runs (274 atoms): 790 to 818 s each on 16 vCPUs (AMD EPYC).", "r²SCAN single point with a search for lower states in our DFT code (273 atoms): 156 s on 16 vCPUs (AMD EPYC).", "r²SCAN rough single points on the proposed forms in our DFT code, 7 runs (274 atoms): 150 to 290 s each on 16 vCPUs (AMD EPYC 9755, Intel Xeon, Intel Xeon 6975P-C).", "relaxations with a learned potential, and not DFT, 6 runs (274 atoms): 6 to 17 s each on one shared H100.", "r²SCAN relaxation in our DFT code, 9 runs (273 to 274 atoms): 14 to 20 s each on one H100.", "r²SCAN single point with a search for lower states in our DFT code, 3 runs (274 atoms): 13 to 19 s each on one H100.", "HSE06 relaxation in our DFT code (273 atoms): 400 s on 16 vCPUs (AMD EPYC).", "HSE06 single point with a search for lower states in our DFT code (273 atoms): 607 s on 32 vCPUs (AMD EPYC).", "HSE06 relaxation in our DFT code, 6 runs (274 to 547 atoms): 19 to 93 s each on one H100.", "HSE06 single point with a search for lower states in our DFT code, 5 runs (274 atoms): 39 to 69 s each on one H100.", "HISS single point with a search for lower states in our DFT code, 3 runs (274 atoms): 51 to 68 s each on one H100.", "HISS single point with a search for lower states in our DFT code (273 atoms): 625 s on 32 vCPUs (AMD EPYC).", "TASK single point with a search for lower states in our DFT code, 3 runs (274 atoms): 13 to 17 s each on one H100.", "TASK single point with a search for lower states in our DFT code (273 atoms): 135 s on 16 vCPUs (AMD EPYC).", "HSE06 relaxation in our DFT code (546 atoms): 30 s on one H200."]}